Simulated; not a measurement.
{"material": "P6/mmm TaB₂(0001) on I4/mcm Mo₅Si₃(101)", "family": "joints between two conductors", "design": {"substrate": "Mo5Si3", "film": "TaB2", "fit": 1}, "method": "One abrupt interface between two stoichiometric slabs in vacuum, at 0 K, with the film strained to the substrate. Indices are on the axes of each space group's standard setting. Each crystal was relaxed beforehand in r²SCAN+rVV10 in VASP. The learned potential PET-MAD ranked its faces and endings, and with D3 chose the arrangement, and but for magnetic metals and some other magnets set the film's thinning and inner displacements and each slab's far face, which DFT holds as they are. r²SCAN+rVV10 in our DFT code (PAW, 480 eV, dipole correction) relaxed up to 6 Å on each side of the interface, and the same atoms of each slab alone, for up to three pairs of endings. The values are those of the pair with the highest work of separation less the cost of its two cuts, which is the potential's less what the bare slabs gain in DFT.", "check_against_measurements": {"summary": "The works were compared with published values for 30 pairs. The 6 pairs of solid elements, whose values rest on estimated surface energies, were 0.27 J/m² off (root mean square), but the 24 of a metal on a carbide, nitride or boride, mostly measured as liquid drops and then raised by 28% (the median by which the solid metals' calculated surface energies exceed their liquids' measured surface tensions), were 1.3 J/m² too high on average, and their differences hardly beat predicting none (1.15 against 1.26 J/m²). The work functions of 41 faces, nearly all of elements, were 0.31 eV off, and 0.11 eV too low on average. Works between other compounds, and the distance, are unchecked. About a fifth of the library was added after this comparison: most of its magnets, ordered alloys and semimetals, every crystal of over 24 atoms, and those with Pr, Nd or a noble gas.", "properties": {"work of separation": {"bar": "missed, with an error in a change of 1.18 J/m², against a bar of 0.45 and 1.44 for predicting no change", "least_change_taken_as_resolved": "1.45 J/m²"}, "contact potential": {"bar": "missed, with an error in a change of 0.41 eV, against a bar of 0.30 and 0.82 for predicting no change", "least_change_taken_as_resolved": "0.45 eV"}}}, "warnings": ["Nothing tests how far the two crystals would react in time, or whether this interface could be grown. Other faces, endings or oxygen contents can give very different values."], "substrate": {"formula": "Mo5Si3", "space_group": "I4/mcm", "lattice_lengths_A": [9.634, 9.634, 4.892], "face": "(101)", "cells_in_the_ending": 1, "outer_planes_before_relaxing": "Mo, MoSi at 0.5 Å, Mo₂Si at 0.8 Å, Si at 1.1 Å", "on_the_relaxed_bare_face": "each element's outermost atom lies at a depth of 0.0 Å for Mo and 0.2 Å for Si", "bare_work_function_eV": 4.54}, "film": {"formula": "TaB2", "space_group": "P6/mmm", "lattice_lengths_A": [3.082, 3.082, 3.31], "face": "(0001)", "cells_in_the_ending": 1, "outer_planes_before_relaxing": "Ta, B₂ at 1.7 Å", "on_the_relaxed_bare_face": "each element's outermost atom lies at a depth of 0.0 Å for Ta and 1.4 Å for B", "note": "The lattice lengths are the unstrained crystal's, and the bare levels the strained film's.", "bare_work_function_eV": 4.9}, "fit": "12 cells of TaB₂(0001) on 2 of Mo₅Si₃(101), with [1-210] along [010], in 104.1 Å² and 240 atoms; the film is strained by +4.2% and +1.2% in the plane and −1.6% along its normal", "values": {"work_of_separation_J_per_m2": 4.86, "shortest_distance_across_A": 2.46, "contact_potential_eV": 0.36}, "standard_errors": {"work_of_separation_J_per_m2": 0.02, "contact_potential_eV": 0.03, "shortest_distance_across_A": 0.01}, "definitions": {"work_of_separation_J_per_m2": "The energy to part the interface into two relaxed slabs, with the film still strained.", "shortest_distance_across_A": "The shortest distance between an atom of the substrate and one of the film.", "contact_potential_eV": "The film's work function less the substrate's, on the bare faces that join.", "standard_errors": "Rough allowances for tied endings, a field in a slab, charge in r²SCAN's bands or a semimetal's gap on the k-mesh. They aren't statistical, and leave out the method's own error."}, "search": ["the learned potential PET-MAD, with D3's dispersion, relaxed 48 placings of 6 pairs of endings, and has a work of separation of 5.24 J/m² for this one", "Mo₅Si₃ ends, before relaxing and in one cell of its face, in Mo, MoSi at 0.5 Å, Mo₂Si at 0.8 Å, Si at 1.1 Å", "TaB₂ ends, before relaxing and in one cell of its face, in Ta, B₂ at 1.7 Å"], "other_endings": ["in the same DFT with Mo₅Si₃ ending in MoSi, Mo₂Si at 0.4 Å, Si at 0.7 Å, Mo at 1.1 Å, which ranks 0.10 J/m² behind: contact potential +0.41 eV and work of separation 4.90 J/m², with a bare work function of 4.48 eV for Mo₅Si₃ and Ta–Si nearest across (its joined cell's furthest atom, of Si, moved 0.45 Å)", "in the same DFT with Mo₅Si₃ ending in Mo, Mo at 0.7 Å, MoSi at 1.2 Å, Mo₂Si at 1.5 Å, which ranks 0.38 J/m² behind: contact potential +0.62 eV and work of separation 4.63 J/m², with a bare work function of 4.27 eV for Mo₅Si₃ and Ta–Mo nearest across (its joined cell's furthest atom, of Mo, moved 0.68 Å)", "another pair of endings ties with the first, in this ranking or in the potential's alone, so its values could have come first"], "bonding": "shortest distance across 2.46 Å (Ta–Mo, the film's atom first); contacts within 1.17 times their covalent radii and 0.7 Å of both atoms' shortest: Ta–Mo 20.2 per nm² at 2.46–3.37 Å, Ta–Si 12.5 per nm² at 2.52–2.96 Å", "structure": {"cell_A": [[-6.411, 7.19, 0.0], [-8.064, -7.19, 0.0], [0.0, 0.0, 38.4]], "symbols": "Mo Si Mo Mo Si Mo Si Mo Mo Si Mo Mo Si Mo Si Mo Mo Si Mo Mo Si Mo Si Mo Mo Si Mo Mo Si Mo Si Mo Mo Si Mo Mo Si Mo Si Mo Mo Si Mo Mo Si Mo Si Mo Mo Si Mo Mo Si Mo Si Mo Mo Si Mo Mo Si Mo Si Mo Mo Si Mo Mo Si Mo Si Mo Mo Si Mo Mo Si Mo Si Mo Mo Si Mo Mo Si Mo Si Mo Mo Si Mo Mo Si Mo Si Mo B B Ta B B Ta B B Ta B B Ta B B Ta B B Ta B B Ta B B Ta B B Ta B B Ta B B Ta B B Ta B B Ta B B Ta B B Ta B B Ta B B Ta B B Ta B B Ta B B Ta B B Ta B B Ta B B Ta B B Ta B B Ta B B Ta B B Ta B B Ta B B Ta B B Ta B B Ta B B Ta B B Ta B B Ta B B Ta B B Ta B B Ta B B Ta B B Ta B B Ta B B Ta B B Ta B B Ta B B Ta B B Ta B B Ta B B Ta B B Ta", "substrate_atoms": 96, "positions_from_the_learned_potential_A": [[-11.38, -0.78, 6.77], [-6.41, 2.88, 6.98], [-8.54, -2.06, 7.23], [-6.59, 0.38, 7.13], [-10.78, -3.25, 7.0], [-4.11, 1.82, 7.51], [-1.98, 0.38, 7.36], [-5.03, 4.8, 7.94], [-9.27, -4.69, 8.54], [-12.24, -0.18, 9.09], [-10.22, -1.67, 9.22], [-7.56, -0.26, 9.3], [-3.49, 3.35, 9.37], [-5.86, 2.19, 9.52], [-7.97, -2.83, 9.71], [-2.98, 0.91, 10.13], [-4.89, 5.0, 10.76], [-8.79, -5.67, 11.16], [-10.06, -3.51, 11.41], [-8.38, -1.01, 11.52], [-4.33, 2.59, 11.54], [-5.7, 0.38, 11.63], [-10.93, -1.14, 11.88], [-6.69, 3.38, 12.28], [-2.83, 1.04, 12.95], [-5.82, 5.56, 13.34], [-3.8, 4.04, 13.58], [-9.21, -1.78, 13.71], [-5.2, 1.84, 13.69], [-8.35, -6.44, 13.81], [-9.62, -4.31, 14.12], [-11.87, -0.56, 14.42], [-6.54, 3.52, 15.11], [-2.39, 0.08, 15.53], [-3.69, 2.22, 15.71], [-9.99, -2.52, 15.97], [-6.03, 1.1, 15.89], [-6.54, 6.12, 15.94], [-4.47, 4.59, 16.08], [-9.16, -5.29, 16.72], [-11.73, -0.39, 17.18], [-8.49, -3.28, 18.06], [-5.6, 2.55, 17.97], [-11.09, -3.2, 18.17], [-6.88, 0.29, 18.26], [-9.18, -0.81, 18.11], [-3.3, 1.43, 18.14], [-5.57, 5.26, 18.31], [-4.14, -0.78, 6.77], [-7.24, -4.31, 6.98], [-7.71, 5.13, 7.23], [-13.83, 0.38, 7.13], [-9.95, 3.94, 7.0], [-11.35, 1.82, 7.51], [-9.22, 0.38, 7.36], [-5.86, -2.39, 7.94], [-8.44, 2.5, 8.54], [-5.0, -0.18, 9.09], [-2.98, -1.67, 9.22], [-0.32, -0.26, 9.3], [-4.32, -3.84, 9.37], [-6.68, -5.0, 9.52], [-7.14, 4.36, 9.71], [-10.22, 0.91, 10.13], [-5.72, -2.19, 10.76], [-7.96, 1.52, 11.16], [-9.23, 3.68, 11.41], [-1.14, -1.01, 11.52], [-11.57, 2.59, 11.54], [-12.94, 0.38, 11.63], [-3.7, -1.14, 11.88], [-7.51, -3.81, 12.28], [-10.07, 1.04, 12.95], [-6.65, -1.63, 13.34], [-4.62, -3.15, 13.55], [-1.97, -1.75, 13.68], [-6.02, -5.33, 13.7], [-7.53, 0.74, 13.81], [-8.78, 2.89, 14.07], [-4.63, -0.55, 14.42], [-7.36, -3.67, 15.16], [-9.62, 0.02, 15.51], [-10.87, 2.19, 15.71], [-2.79, -2.48, 15.85], [-6.87, -6.09, 15.86], [-7.34, -1.07, 15.94], [-5.28, -2.61, 16.0], [-8.33, 1.87, 16.64], [-4.53, -0.45, 17.19], [-7.57, 4.04, 17.61], [-6.19, -4.75, 17.88], [-3.62, -3.17, 18.09], [-7.64, -6.67, 18.29], [-1.87, -0.72, 18.12], [-10.32, 1.46, 18.3], [-6.21, -2.24, 18.23], [-9.28, -4.04, 31.63], [-7.95, -2.85, 31.63], [-9.69, -2.25, 30.03], [-9.29, -4.04, 28.43], [-7.95, -2.85, 28.43], [-9.69, -2.25, 26.82], [-9.29, -4.04, 25.19], [-7.95, -2.85, 25.19], [-9.69, -2.24, 23.58], [-9.27, -4.06, 21.97], [-7.96, -2.86, 21.98], [-9.68, -2.29, 20.44], [-5.25, -0.45, 31.63], [-3.92, 0.74, 31.63], [-5.65, 1.34, 30.03], [-5.25, -0.45, 28.43], [-3.91, 0.75, 28.43], [-5.65, 1.35, 26.82], [-5.26, -0.45, 25.19], [-3.91, 0.75, 25.19], [-5.65, 1.35, 23.57], [-5.25, -0.44, 21.95], [-3.89, 0.73, 21.93], [-5.64, 1.34, 20.39], [-6.2, -3.45, 31.63], [-4.86, -2.25, 31.63], [-6.6, -1.65, 30.03], [-6.2, -3.44, 28.43], [-4.86, -2.25, 28.43], [-6.6, -1.65, 26.82], [-6.2, -3.44, 25.19], [-4.86, -2.25, 25.19], [-6.61, -1.64, 23.58], [-6.23, -3.44, 21.96], [-4.88, -2.24, 21.94], [-6.68, -1.56, 20.55], [-13.56, 0.75, 31.63], [-12.22, 1.94, 31.63], [-7.55, -4.65, 30.03], [-13.56, 0.75, 28.43], [-12.22, 1.94, 28.43], [-7.55, -4.65, 26.82], [-13.56, 0.75, 25.19], [-12.22, 1.94, 25.19], [-7.54, -4.66, 23.57], [-13.54, 0.74, 21.93], [-12.22, 1.92, 21.91], [-7.53, -4.65, 20.37], [-2.17, 0.15, 31.63], [-8.9, -5.85, 31.63], [-2.57, 1.94, 30.03], [-2.17, 0.15, 28.43], [-8.89, -5.85, 28.43], [-2.57, 1.95, 26.82], [-2.17, 0.15, 25.19], [-8.89, -5.85, 25.19], [-2.56, 1.93, 23.58], [-2.17, 0.13, 21.94], [-8.87, -5.86, 21.96], [-2.48, 1.95, 20.45], [-9.53, 4.34, 31.63], [-8.19, 5.54, 31.63], [-3.52, -1.05, 30.03], [-9.53, 4.34, 28.43], [-8.19, 5.54, 28.43], [-3.52, -1.05, 26.82], [-9.53, 4.35, 25.19], [-8.19, 5.54, 25.19], [-3.52, -1.06, 23.56], [-9.54, 4.35, 21.91], [-8.21, 5.52, 21.94], [-3.54, -1.06, 20.33], [-10.47, 1.35, 31.63], [-9.14, 2.54, 31.63], [-10.88, 3.14, 30.03], [-10.48, 1.35, 28.43], [-9.14, 2.54, 28.43], [-10.88, 3.14, 26.82], [-10.48, 1.35, 25.19], [-9.14, 2.54, 25.19], [-10.88, 3.14, 23.55], [-10.5, 1.35, 21.9], [-9.15, 2.56, 21.88], [-4.53, -4.02, 20.38], [-11.42, -1.65, 31.63], [-10.08, -0.46, 31.63], [-11.82, 0.14, 30.03], [-11.42, -1.65, 28.43], [-10.08, -0.45, 28.43], [-11.82, 0.15, 26.82], [-11.43, -1.65, 25.19], [-10.08, -0.45, 25.19], [-11.82, 0.15, 23.57], [-11.41, -1.64, 21.93], [-10.11, -0.43, 21.91], [-11.86, 0.13, 20.23], [-6.44, 4.94, 31.63], [-13.17, -1.06, 31.63], [-6.84, 6.74, 30.03], [-6.44, 4.94, 28.43], [-13.17, -1.05, 28.43], [-6.84, 6.74, 26.82], [-6.45, 4.94, 25.19], [-13.17, -1.05, 25.19], [-6.84, 6.73, 23.57], [-6.43, 4.91, 21.97], [-13.14, -1.06, 21.95], [-6.83, 6.69, 20.49], [-7.39, 1.95, 31.63], [-6.05, 3.14, 31.63], [-7.79, 3.74, 30.03], [-7.39, 1.95, 28.43], [-6.05, 3.14, 28.43], [-7.79, 3.74, 26.82], [-7.39, 1.95, 25.19], [-6.05, 3.14, 25.19], [-7.8, 3.73, 23.55], [-7.4, 1.97, 21.9], [-6.06, 3.13, 21.94], [-7.78, 3.83, 20.3], [-8.34, -1.05, 31.63], [-7.0, 0.14, 31.63], [-8.74, 0.74, 30.03], [-8.34, -1.05, 28.43], [-7.0, 0.15, 28.43], [-8.74, 0.75, 26.82], [-8.34, -1.05, 25.19], [-7.0, 0.15, 25.19], [-8.76, 0.78, 23.56], [-8.39, -1.01, 21.99], [-7.02, 0.2, 21.99], [-8.74, 0.74, 20.38], [-4.3, 2.55, 31.63], [-11.03, -3.45, 31.63], [-4.71, 4.34, 30.03], [-4.31, 2.55, 28.43], [-11.03, -3.45, 28.43], [-4.71, 4.34, 26.82], [-4.31, 2.55, 25.19], [-11.03, -3.45, 25.19], [-4.7, 4.33, 23.57], [-4.28, 2.51, 21.95], [-11.0, -3.47, 21.99], [-4.66, 4.28, 20.48]], "relaxed_positions_A": [[-11.38, -0.78, 6.77], [-6.41, 2.88, 6.98], [-8.54, -2.06, 7.23], [-6.59, 0.38, 7.13], [-10.78, -3.25, 7.0], [-4.11, 1.82, 7.51], [-1.98, 0.38, 7.36], [-5.03, 4.8, 7.94], [-9.27, -4.69, 8.54], [-12.24, -0.18, 9.09], [-10.22, -1.67, 9.22], [-7.56, -0.26, 9.3], [-3.49, 3.35, 9.37], [-5.86, 2.19, 9.52], [-7.97, -2.83, 9.71], [-2.98, 0.91, 10.13], [-4.89, 5.0, 10.76], [-8.79, -5.67, 11.16], [-10.06, -3.51, 11.41], [-8.38, -1.01, 11.52], [-4.33, 2.59, 11.54], [-5.7, 0.38, 11.63], [-10.93, -1.14, 11.88], [-6.69, 3.38, 12.28], [-2.83, 1.04, 12.95], [-5.82, 5.56, 13.34], [-3.79, 4.05, 13.58], [-9.21, -1.77, 13.74], [-5.19, 1.85, 13.7], [-8.36, -6.42, 13.79], [-9.63, -4.28, 14.12], [-11.87, -0.56, 14.42], [-6.52, 3.54, 15.14], [-2.4, 0.05, 15.55], [-3.68, 2.23, 15.71], [-9.98, -2.51, 16.0], [-6.0, 1.11, 15.93], [-6.51, 6.16, 15.94], [-4.44, 4.61, 16.12], [-9.12, -5.26, 16.62], [-11.73, -0.37, 17.24], [-8.45, -3.26, 18.07], [-5.56, 2.53, 18.03], [-11.1, -3.18, 18.24], [-6.87, 0.32, 18.32], [-9.17, -0.79, 18.18], [-3.2, 1.44, 18.13], [-5.56, 5.28, 18.35], [-4.14, -0.78, 6.77], [-7.24, -4.31, 6.98], [-7.71, 5.13, 7.23], [-13.83, 0.38, 7.13], [-9.95, 3.94, 7.0], [-11.35, 1.82, 7.51], [-9.22, 0.38, 7.36], [-5.86, -2.39, 7.94], [-8.44, 2.5, 8.54], [-5.0, -0.18, 9.09], [-2.98, -1.67, 9.22], [-0.32, -0.26, 9.3], [-4.32, -3.84, 9.37], [-6.68, -5.0, 9.52], [-7.14, 4.36, 9.71], [-10.22, 0.91, 10.13], [-5.72, -2.19, 10.76], [-7.96, 1.52, 11.16], [-9.23, 3.68, 11.41], [-1.14, -1.01, 11.52], [-11.57, 2.59, 11.54], [-12.94, 0.38, 11.63], [-3.7, -1.14, 11.88], [-7.51, -3.81, 12.28], [-10.07, 1.04, 12.95], [-6.65, -1.63, 13.34], [-4.62, -3.14, 13.57], [-1.96, -1.74, 13.7], [-6.01, -5.33, 13.71], [-7.51, 0.76, 13.8], [-8.77, 2.92, 14.07], [-4.63, -0.55, 14.41], [-7.35, -3.64, 15.16], [-9.63, -0.0, 15.55], [-10.86, 2.18, 15.72], [-2.77, -2.49, 15.89], [-6.84, -6.07, 15.88], [-7.32, -1.05, 15.96], [-5.26, -2.61, 16.05], [-8.3, 1.87, 16.57], [-4.51, -0.45, 17.22], [-7.54, 4.02, 17.66], [-6.19, -4.72, 17.92], [-3.6, -3.16, 18.14], [-7.67, -6.63, 18.34], [-1.85, -0.73, 18.15], [-10.28, 1.49, 18.34], [-6.15, -2.22, 18.31], [-9.31, -4.06, 31.68], [-7.98, -2.87, 31.68], [-9.71, -2.27, 30.09], [-9.31, -4.06, 28.48], [-7.97, -2.87, 28.48], [-9.71, -2.26, 26.87], [-9.32, -4.06, 25.24], [-7.97, -2.87, 25.24], [-9.72, -2.25, 23.65], [-9.3, -4.08, 22.01], [-7.98, -2.88, 22.02], [-9.7, -2.32, 20.48], [-5.28, -0.47, 31.68], [-3.94, 0.73, 31.68], [-5.68, 1.33, 30.09], [-5.28, -0.47, 28.48], [-3.94, 0.73, 28.48], [-5.68, 1.33, 26.87], [-5.28, -0.46, 25.24], [-3.94, 0.73, 25.24], [-5.67, 1.33, 23.64], [-5.28, -0.46, 22.01], [-3.93, 0.71, 21.98], [-5.7, 1.33, 20.48], [-6.23, -3.46, 31.68], [-4.89, -2.27, 31.68], [-6.63, -1.67, 30.09], [-6.23, -3.46, 28.48], [-4.89, -2.27, 28.48], [-6.63, -1.67, 26.87], [-6.23, -3.46, 25.24], [-4.89, -2.27, 25.24], [-6.64, -1.66, 23.66], [-6.25, -3.46, 22.0], [-4.9, -2.26, 21.99], [-6.72, -1.56, 20.61], [-13.59, 0.73, 31.68], [-12.25, 1.92, 31.68], [-7.58, -4.66, 30.09], [-13.59, 0.73, 28.48], [-12.25, 1.93, 28.48], [-7.58, -4.66, 26.87], [-13.59, 0.73, 25.24], [-12.25, 1.93, 25.24], [-7.57, -4.68, 23.62], [-13.56, 0.72, 21.98], [-12.25, 1.9, 21.95], [-7.55, -4.66, 20.43], [-2.19, 0.13, 31.68], [-8.92, -5.86, 31.68], [-2.6, 1.93, 30.09], [-2.2, 0.13, 28.48], [-8.92, -5.86, 28.48], [-2.6, 1.93, 26.87], [-2.2, 0.13, 25.24], [-8.92, -5.86, 25.24], [-2.58, 1.91, 23.64], [-2.2, 0.11, 21.99], [-8.9, -5.88, 22.0], [-2.56, 1.93, 20.51], [-9.55, 4.33, 31.68], [-8.22, 5.52, 31.68], [-3.54, -1.07, 30.09], [-9.56, 4.33, 28.48], [-8.22, 5.52, 28.48], [-3.54, -1.07, 26.87], [-9.56, 4.33, 25.24], [-8.22, 5.52, 25.24], [-3.54, -1.07, 23.61], [-9.57, 4.33, 21.95], [-8.24, 5.51, 21.97], [-3.57, -1.09, 20.39], [-10.5, 1.33, 31.68], [-9.17, 2.52, 31.68], [-10.9, 3.12, 30.09], [-10.5, 1.33, 28.48], [-9.16, 2.53, 28.48], [-10.9, 3.13, 26.87], [-10.51, 1.33, 25.24], [-9.16, 2.53, 25.24], [-10.91, 3.13, 23.61], [-10.53, 1.33, 21.96], [-9.18, 2.55, 21.93], [-4.55, -4.07, 20.43], [-11.45, -1.66, 31.68], [-10.11, -0.47, 31.68], [-11.85, 0.13, 30.09], [-11.45, -1.66, 28.48], [-10.11, -0.47, 28.48], [-11.85, 0.13, 26.87], [-11.45, -1.66, 25.24], [-10.11, -0.47, 25.24], [-11.84, 0.13, 23.64], [-11.44, -1.66, 21.98], [-10.13, -0.44, 21.95], [-11.88, 0.1, 20.21], [-6.47, 4.93, 31.68], [-13.2, -1.07, 31.68], [-6.87, 6.72, 30.09], [-6.47, 4.93, 28.48], [-13.2, -1.07, 28.48], [-6.87, 6.72, 26.87], [-6.47, 4.93, 25.24], [-13.2, -1.07, 25.24], [-6.86, 6.71, 23.63], [-6.46, 4.91, 22.0], [-13.16, -1.08, 21.99], [-6.85, 6.69, 20.54], [-7.42, 1.93, 31.68], [-6.08, 3.12, 31.68], [-7.82, 3.72, 30.09], [-7.42, 1.93, 28.48], [-6.08, 3.13, 28.48], [-7.82, 3.73, 26.87], [-7.42, 1.93, 25.24], [-6.08, 3.13, 25.24], [-7.83, 3.73, 23.61], [-7.43, 1.96, 21.97], [-6.09, 3.12, 22.0], [-7.8, 3.8, 20.34], [-8.36, -1.06, 31.68], [-7.03, 0.13, 31.68], [-8.77, 0.73, 30.09], [-8.37, -1.06, 28.48], [-7.03, 0.13, 28.48], [-8.77, 0.73, 26.87], [-8.37, -1.06, 25.24], [-7.03, 0.13, 25.24], [-8.79, 0.76, 23.64], [-8.42, -1.02, 22.04], [-7.05, 0.19, 22.06], [-8.77, 0.73, 20.47], [-4.33, 2.53, 31.68], [-11.06, -3.47, 31.68], [-4.73, 4.32, 30.09], [-4.34, 2.53, 28.48], [-11.06, -3.47, 28.48], [-4.73, 4.33, 26.87], [-4.34, 2.53, 25.24], [-11.06, -3.46, 25.24], [-4.73, 4.32, 23.64], [-4.31, 2.49, 22.02], [-11.03, -3.48, 22.05], [-4.68, 4.26, 20.53]], "largest_force_eV_per_A": 0.052}, "run_times": ["structure search with the learned potential PET-MAD and D3 (240 atoms): 599 s on 16 vCPUs (AMD EPYC).", "r²SCAN+rVV10 relaxation of a slab in our DFT code, 7 runs (96 to 240 atoms): 100 to 704 s each on 16 vCPUs (AMD EPYC, Intel Xeon).", "r²SCAN+rVV10 single point of a slab in our DFT code, 3 runs (240 atoms): 384 to 480 s each on 60 vCPUs (Intel Xeon).", "r²SCAN+rVV10 single point of a slab in our DFT code, 4 runs (96 to 144 atoms): 78 to 180 s each on 16 vCPUs (AMD EPYC, Intel Xeon)."]}